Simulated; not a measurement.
{"formula": "BiScTeO6", "space_group": "P-31c", "property": "elastic stiffness", "method": {"name": "r²SCAN, from the stresses under strains of about 1% with the atoms relaxed, at 0 K", "program": "dft", "known_error": "In our tests of r²SCAN on semiconductors and insulators without moments, the bulk modulus was typically 6% from the measured one (167 crystals), and the shear modulus 4%, mostly too high (57)."}, "notes": ["The constants are the independent ones, in Voigt's notation, with x along a and y in the plane of a and b.", "The first three moduli are a polycrystal's, as Hill's means of Reuss's and Voigt's bounds, and they give the sound speeds and the Debye temperature. The hydrostatic bulk modulus is a single crystal's, in the limit of zero pressure. The minimum conductivity is Cahill's estimate of what vibrations alone would carry in the same solid fully disordered, at high temperature, and isn't the crystal's.", "An elastically stable crystal can still have unstable vibrations.", "The values leave out spin–orbit coupling.", "The remaining notes are on the crystal's structure and ground state.", "With spin–orbit coupling a gap in r²SCAN is usually too narrow, so it needn't be nearer the real one than the gap without."], "values": {"bulk_modulus_GPa": 139, "shear_modulus_GPa": 64.5, "young_modulus_GPa": 168, "poisson_ratio": 0.3, "elastically_stable": true, "elastic_constants_GPa": {"C11": 260, "C12": 121, "C13": 95.2, "C33": 158, "C44": 73.0, "C15": 19.3}, "density_g_per_cm3": 6.52, "hydrostatic_bulk_modulus_GPa": 133, "bulk_modulus_bounds_GPa": [133, 145], "shear_modulus_bounds_GPa": [61.6, 67.5], "universal_anisotropy_index": 0.57, "bulk_over_shear_modulus": 2.15, "young_moduli_along_x_y_z_GPa": [174, 174, 110], "linear_compressibilities_along_x_y_z_per_TPa": [1.49, 1.49, 4.53], "longitudinal_sound_speed_km_per_s": 5.87, "transverse_sound_speed_km_per_s": 3.15, "mean_sound_speed_km_per_s": 3.51, "debye_temperature_K": 439, "minimum_lattice_thermal_conductivity_W_per_m_K": 1.2}, "structure": {"cell": {"a": 5.357, "c": 9.79}, "sites": [["Bi", "2b", 0, 0, 0], ["Sc", "2c", "1/3", "2/3", 0.25], ["Te", "2d", "2/3", "1/3", 0.25], ["O", "12i", 0.0244, 0.3778, 0.6401]], "relaxed_in": "r²SCAN", "starting_structure": "a calculated one from the Alexandria database"}, "ground_state": {"method": "r²SCAN", "program": "dft", "energy_above_hull_meV_per_atom": 24, "magnetic_order": "none"}, "notes_on_the_results": {"notes": ["The remaining notes are on the crystal's structure and ground state.", "Without spin–orbit coupling, a wide gap in r²SCAN of an oxide of Bi is typically within about 10% of the measured edge of absorption."]}, "run_times": {"this_property": ["r²SCAN relaxation in a fixed cell for the elastic constants, 5 runs (18 atoms, 75 k-points): from 7 s (1 step) to 18 s (4 steps) on 16 vCPUs (AMD EPYC), summing to 71 s."]}}